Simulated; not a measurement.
{"formula": "MnB2", "space_group": "Immm", "property": "plasma frequency and Fermi velocity", "method": {"name": "r²SCAN", "program": "The DFT code and BoltzTraP2 26.3.1", "known_error": "In our tests on 28 metals, its plasma frequencies missed the measured ones by 13% in the median and were mostly too high, most of all in the magnets Fe and FeSn, at 1.7 and 2.6 times the measured."}, "notes": ["BoltzTraP2 interpolated the bands from 1272 irreducible k-points. The sums over the Fermi surface are at 300 K, without spin–orbit coupling. The plasma frequency is Drude's, unscreened. All electrons are taken to have one mean free path λ, which isn't calculated. Correlations that make electrons heavier are left out.", "These are the figures of the magnetic order that is given, and can change much with that order.", "The remaining notes are on the crystal's structure and ground state.", "r²SCAN can give a metal moments that are too large, or that the real one lacks, and can choose the wrong order."], "caution": "The crystal's structure or ground state is in some doubt; see the notes after the results.", "values": {"plasma_frequency_eV": 2.1, "rms_fermi_velocity_1e5_m_per_s": 2.76, "resistivity_times_mean_free_path_1e-16_ohm_m2": 36.6, "lowest_plasma_frequency_eV": 1.93, "highest_plasma_frequency_eV": 2.4, "resistivity_times_mean_free_path_along_best_axis_1e-16_ohm_m2": 31.3, "resistivity_times_mean_free_path_along_worst_axis_1e-16_ohm_m2": 40.1, "spin_polarisation_of_current_percent": 16}, "structure": {"cell": {"a": 2.779, "b": 4.913, "c": 9.673}, "sites": [["Mn", "2a", 0, 0, 0], ["Mn", "4j", 0.5, 0, 0.3689], ["B", "4h", 0, 0.1812, 0.5], ["B", "8l", 0, 0.3186, 0.3212]], "relaxed_in": "r²SCAN", "starting_structure": "a calculated one from the Open Quantum Materials Database"}, "ground_state": {"method": "r²SCAN", "program": "dft", "energy_above_hull_meV_per_atom": 148, "magnetic_order": "ferromagnetic"}, "notes_on_the_results": {"notes": ["The plasma frequency is 2.40 eV along b, 1.94 along a and 1.93 along c, with a root mean square of 2.10.", "The resistivity times λ is 31.3 × 10⁻¹⁶ Ω m² along b, 39.9 along a and 40.1 along c, with a harmonic mean of 36.6.", "The mean plasma frequency is 1.60 eV for the majority spin and 1.36 eV for the minority spin, which add in squares. In these sums the two spins have 0.12 and 0.04 states per eV and atom, with root-mean-square velocities of 2.41 and 3.63 × 10⁵ m/s. With one relaxation time, the current's spin polarisation is 16%, in favour of the majority spin.", "The remaining notes are on the crystal's structure and ground state.", "Another structure of this formula, a measured one (COD 9015638) in space group P6/mmm, lies 144 meV per atom below the crystal."]}, "run_times": {"this_property": ["r²SCAN single point with band energies, 6 runs (9 atoms, 1,800 k-points, spin-polarised): from 12 s (bands at 188 k-points) to 23 s (bands at 636 k-points) on 16 vCPUs (AMD EPYC), summing to 97 s.", "BoltzTraP2, band interpolation and Boltzmann transport, 3 runs (9 atoms, 8 bands): from 6 s (485 irreducible k-points) to 11 s (1,272 irreducible k-points) on 4 vCPUs (AMD EPYC), summing to 24 s.", "Together these used 27 vCPU-minutes."]}}